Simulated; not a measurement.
{"formula": "CaNiIrGa2", "space_group": "I-4m2", "property": "plasma frequency and Fermi velocity", "method": {"name": "r²SCAN", "program": "The DFT code and BoltzTraP2 26.3.1", "known_error": "In our tests on 28 metals, its plasma frequencies missed the measured ones by 13% in the median and were mostly too high, most of all in the magnets Fe and FeSn, at 1.7 and 2.6 times the measured."}, "notes": ["BoltzTraP2 interpolated the bands from 210 irreducible k-points. The sums over the Fermi surface are at 300 K, without spin–orbit coupling. The plasma frequency is Drude's, unscreened. All electrons are taken to have one mean free path λ, which isn't calculated. Correlations that make electrons heavier are left out."], "values": {"plasma_frequency_eV": 4.53, "rms_fermi_velocity_1e5_m_per_s": 5.7, "resistivity_times_mean_free_path_1e-16_ohm_m2": 13.9, "lowest_plasma_frequency_eV": 4.29, "highest_plasma_frequency_eV": 4.98, "resistivity_times_mean_free_path_along_best_axis_1e-16_ohm_m2": 12.2, "resistivity_times_mean_free_path_along_worst_axis_1e-16_ohm_m2": 15.0}, "structure": {"cell": {"a": 4.06, "c": 10.496}, "sites": [["Ca", "2a", 0, 0, 0], ["Ni", "2c", 0, 0.5, 0.25], ["Ir", "2d", 0, 0.5, 0.75], ["Ga", "4e", 0, 0, 0.3754]], "relaxed_in": "r²SCAN", "starting_structure": "a calculated one from the Alexandria database"}, "ground_state": {"method": "r²SCAN", "program": "dft", "energy_above_hull_meV_per_atom": 26, "magnetic_order": "none"}, "notes_on_the_results": {"notes": ["The plasma frequency is 4.29 eV in the ab plane and 4.98 along c, with a root mean square of 4.53. On their own k-mesh, these sums have 0.42 states per eV and atom at the Fermi level.", "The resistivity times λ is 15.0 × 10⁻¹⁶ Ω m² in the ab plane and 12.2 along c, with a harmonic mean of 13.9."]}, "run_times": {"this_property": ["r²SCAN single point with band energies, 3 runs (5 atoms, 512 k-points): from 12 s (bands at 89 k-points) to 29 s (bands at 320 k-points) on 4 vCPUs (AMD EPYC), summing to 63 s.", "BoltzTraP2, band interpolation and Boltzmann transport, 2 runs (5 atoms, 5 bands): 7 s (89 irreducible k-points) and 8 s (210 irreducible k-points) on 4 vCPUs (AMD EPYC).", "Together these used 5.2 vCPU-minutes."]}}